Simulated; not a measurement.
{"formula": "Zr6RuZn5", "space_group": "Cmmm", "property": "plasma frequency and Fermi velocity", "method": {"name": "r²SCAN", "program": "The DFT code and BoltzTraP2 26.3.1", "known_error": "In our tests on 28 metals, its plasma frequencies missed the measured ones by 13% in the median and were mostly too high, most of all in the magnets Fe and FeSn, at 1.7 and 2.6 times the measured."}, "notes": ["BoltzTraP2 interpolated the bands from 7476 irreducible k-points. The sums over the Fermi surface are at 300 K, without spin–orbit coupling. The plasma frequency is Drude's, unscreened. All electrons are taken to have one mean free path λ, which isn't calculated. Correlations that make electrons heavier are left out."], "structure": {"cell": {"a": 4.681, "b": 14.036, "c": 6.642}, "sites": [["Zr", "4k", 0, 0, 0.2486], ["Zr", "8n", 0, 0.3357, 0.2472], ["Ru", "2b", 0.5, 0, 0], ["Zn", "2c", 0.5, 0, 0.5], ["Zn", "4i", 0, 0.1663, 0], ["Zn", "4j", 0, 0.1704, 0.5]], "relaxed_in": "r²SCAN", "starting_structure": "a calculated one from the Alexandria database"}, "values": {"plasma_frequency_eV": 1.53, "rms_fermi_velocity_1e5_m_per_s": 2.77, "resistivity_times_mean_free_path_1e-16_ohm_m2": 62.8, "lowest_plasma_frequency_eV": 1.29, "highest_plasma_frequency_eV": 1.65, "resistivity_times_mean_free_path_along_best_axis_1e-16_ohm_m2": 53.8, "resistivity_times_mean_free_path_along_worst_axis_1e-16_ohm_m2": 83.9}, "ground_state": {"method": "r²SCAN", "program": "dft", "energy_above_hull_meV_per_atom": 22, "magnetic_order": "none"}, "notes_on_the_results": {"notes": ["The plasma frequency is 1.65 eV along c, 1.63 along a and 1.29 along b, with a root mean square of 1.53. On their own k-mesh, these sums have 0.21 states per eV and atom at the Fermi level.", "The resistivity times λ is 53.8 × 10⁻¹⁶ Ω m² along c, 57.9 along a and 83.9 along b, with a harmonic mean of 62.8."]}, "run_times": {"this_property": ["r²SCAN single point with band energies, 16 runs (12 atoms, 192 k-points): from 9 s (bands at 70 k-points) to 50 s (bands at 1,495 k-points) on 16 vCPUs (AMD EPYC), summing to 8.0 min.", "BoltzTraP2, band interpolation and Boltzmann transport, 5 runs (12 atoms, 6 bands): from 3 s (70 irreducible k-points) to 60 s (2,800 irreducible k-points) on 4 vCPUs (AMD EPYC), summing to 79 s.", "BoltzTraP2, band interpolation and Boltzmann transport (12 atoms, 6 bands, 7,476 irreducible k-points): 8.1 min on 32 vCPUs (AMD EPYC).", "Together these used 6.5 vCPU-hours."]}}